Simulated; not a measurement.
{"what": "Modifying a surface, as before an etch: added O, on bare TiN(100)", "coverage": "6 O atoms in the cell, which is 8.4 per nm², or 3/4 for each (1×1) cell of the unreconstructed face", "series": "The coverage changes, through 1, 2, 4, 6, 8, 12 and 16 in the cell.", "method": "Plane-wave PAW DFT in our DFT code, with a smooth cutoff centred on 570 eV, a shifted 4×4 mesh, a dipole correction, and Gaussian smearing of 0.2 eV, extrapolated to zero. Slabs and gases were relaxed in r²SCAN+rVV10. RPBE and rev-vdW-DF2 are single points on the r²SCAN+rVV10 structures and lattice, and of those only rev-vdW-DF2 has dispersion. The cell keeps the untreated lattice, so a modified layer can be strained. Energies have no zero-point, thermal or spin–orbit terms, and none is a barrier. Each slab's energy had a search for lower electronic states, spin-polarised ones included. Each gas is the lowest of a few shapes, in each functional's own lowest spin, which needn't be the measured ground state.", "starting_surface": "Ti₃₂N₃₂, over 71.4 Å². The slab was cut from the bulk crystal, with 4 atomic layers. The lowest 2 are held at the bulk's places.", "search": "Basin hopping with short anneals, on the learned potentials PET-MAD-XS and PET-MAD-S (1.6), which have no spin, tried 6,167 structures, with the added atoms on the surface, in its bonds and beneath it. From the lowest, 200 more were tried on another learned potential. The lowest structures on like materials and with other added elements were also tried here, first on a learned potential. The surface's own atoms could move, but none was added or lost. A structure didn't count if a molecule had come off, if two like added atoms had bonded, if one lay among the held atoms, or if it stood over 6 Å above the starting top. DFT calculated 17 of them and relaxed 3, with PET-MAD-S choosing the optimiser's steps. DFT ranked them without spin, apart from the few that had a search for lower states, and then tried 16 of the others again with spin. The lowest in this cell needn't be the real surface's form, nor one that it can reach.", "known_errors": "This surface's values haven't been checked against measurements. On elemental metals, r²SCAN+rVV10 overbound 14 measured adatoms by a mean 12% of their bonds (0.41 eV), and RPBE erred by 5%. Against nine measured enthalpies of reactions among main-group gases, the bare electronic energies were off by a mean 2% (0.16 eV) in r²SCAN+rVV10, 8% in RPBE, 5% in rev-vdW-DF2 and 2% in HSE06. Against four of tungsten's fluorides, which also lack spin–orbit coupling, r²SCAN+rVV10 overbound by a mean 7% (0.9 eV). Removal energies haven't been checked against measurements, and aren't etch rates. They can jump by several eV between coverages, with how well the hole heals. Of about 1,600 whose remaining atoms another calculation also reached, a fifth were over 10% lower with the rest in its lowest known form. RPBE's removal energies can be far below the others'. In one test each on Si, TiN and HfO₂, relaxing the slabs in RPBE at its own volume raised them by 1, 5 and 19% (up to 0.65 eV), which closed under a fifth of that difference. A second search, twice as hard and from another seed, ended over 0.05 eV a cell above or below the first in 3 of 78 plain overlayers, and in 33 of 76 rebuilt layers. Those 33 differed by a median 3% of the mean reaction energy (0.04 eV), and four by over 10%. On the same structures and one k-point, VASP differed from our DFT code by a mean 0.7% in both 173 reaction energies (0.01 eV) and 100 removal energies (0.03 eV). Lower structures can still have been missed. A rebuilt layer's shift of levels depends on the structure that its search ended in, which all the methods share. In 76 such layers a second search moved it by a mean 22% (0.24 eV) in r²SCAN+rVV10, and by up to 2 eV, with a change of sign. It moved 78 plain overlayers' shifts by a mean 4%, and seven of those by 0.05 to 0.5 eV. We relaxed six structures on this face again in r²SCAN+rVV10, on a slab with two more free layers. That raised their mean reaction energies by 1 to 5% (0.05 to 0.13 eV), and moved their changes of the work function by at most 4%.", "doubts": ["Some of these results are doubtful; see the notes after them."], "lowest_structure_in_r²SCAN+rVV10": "Back bonds broken in the cell: 13. Added atoms that lie beneath a neighbour: 0. Atoms other than H, N, O, S and halogens that lie over 1.2 Å from the starting places that they best match: 4 Ti (up to 2.8 Å; 1 lifted by over 1.5 Å, and at most 2.0).", "reaction_energies_eV (negative is downhill)": [{"reaction": "1/2 O₂(g) → O(surface)", "mean_from_the_starting_surface": {"r²SCAN+rVV10": -3.45, "RPBE": -2.91, "rev-vdW-DF2": -3.13}, "methods_on_its_sign": "they agree", "mean_from_4_to_6_in_the_cell": {"r²SCAN+rVV10": -3.41, "RPBE": -2.87, "rev-vdW-DF2": -3.15}}, {"reaction": "O(g) → O(surface)", "mean_from_the_starting_surface": {"r²SCAN+rVV10": -6.29, "RPBE": -5.8, "rev-vdW-DF2": -6.22}, "methods_on_its_sign": "they agree"}, {"reaction": "H₂O(g) → O(surface) + H₂(g)", "mean_from_the_starting_surface": {"r²SCAN+rVV10": -0.97, "RPBE": -0.55, "rev-vdW-DF2": -0.71}, "methods_on_its_sign": "they agree"}], "taking_off_an_atom": {"about": "The energy to take one atom of the surface into the gas, alone or with ligands from within 5 Å. PET-MAD-S ranked up to 12 unlike atoms that have enough within that reach, mostly with only their own and the nearest others, and DFT relaxed what the easiest of those left behind. That had no further search, so each value is an upper bound on its reaction's energy in this cell. A lone atom was taken from a modified site. Bonds and moves are net changes, since a like atom can drop into the hole. Only these products were tried.", "from_this_surface": [{"leaves_as": "Ti(g)", "its_unpaired_electrons_in_r²SCAN+rVV10": 4, "energy_eV": {"r²SCAN+rVV10": 10.41, "RPBE": 9.24, "rev-vdW-DF2": 10.82}, "methods_on_the_sign": "they agree", "bonds_cut": {"Ti–N": 5, "Ti–O": 1}, "net_bonds_gained_by_the_rest": {"Ti–O": 1, "Ti–N": -1}, "atoms_tried": 4, "largest_move_of_the_rest_Å": 1.98}, {"leaves_as": "TiO₂(g)", "its_unpaired_electrons_in_r²SCAN+rVV10": 0, "energy_eV": {"r²SCAN+rVV10": 7.91, "RPBE": 5.81, "rev-vdW-DF2": 7.22}, "methods_on_the_sign": "they agree", "bonds_cut": {"Ti–N": 5, "Ti–O": 3}, "net_bonds_gained_by_the_rest": {"Ti–N": 1}, "its_ligands": "It had 1 of its 2 ligands, and took 1 from other atoms.", "atoms_tried": 5, "largest_move_of_the_rest_Å": 1.48}, {"leaves_as": "NO(g)", "its_unpaired_electrons_in_r²SCAN+rVV10": 1, "energy_eV": {"r²SCAN+rVV10": 5.25, "RPBE": 4.1, "rev-vdW-DF2": 4.61}, "methods_on_the_sign": "they agree", "bonds_cut": {"Ti–N": 4, "Ti–O": 2}, "net_bonds_gained_by_the_rest": {"Ti–O": 2, "Ti–N": 1}, "its_ligands": "It had none of its 1 ligand, and took 1 from other atoms.", "atoms_tried": 6, "largest_move_of_the_rest_Å": 2.65}], "from_the_starting_surface": [{"leaves_as": "Ti(g)", "its_unpaired_electrons_in_r²SCAN+rVV10": 4, "energy_eV": {"r²SCAN+rVV10": 8.52, "RPBE": 8.07, "rev-vdW-DF2": 9.17}, "methods_on_the_sign": "they agree", "bonds_cut": {"Ti–N": 5}, "atoms_tried": 1, "largest_move_of_the_rest_Å": 0.13}]}, "the_modified_layer": {"about": "All in r²SCAN+rVV10, as means over each group. For the surface's own atoms, two numbers are the values before and after the modification. Bonds are judged by distance. A back bond joins two of the starting surface's atoms, other than H and terminal groups, and counts as broken once it's 25% longer or another atom has gone into it. ICOHP (more negative for a stronger covalent bond, and not a bond energy) and the bond order ICOBI come from our DFT code's own, still provisional projection, and compare only between bonds of the same elements. Bader's charges are left out where their basins are in doubt. Löwdin's depend on the projection, and show only trends.", "added_atoms": [{"atoms": "6 O, bonded to 2 Ti", "height_over_those_Å": 0.82, "Bader_charge_e": -1.1, "Löwdin_charge_e": -0.63, "O–Ti": {"length_Å": 1.834, "range_Å": [1.74, 1.98], "ICOHP_eV": -6.0, "ICOBI": 0.96}}], "lowest_and_highest_added_atom_over_the_starting_top_Å": [1.93, 2.03], "mean_distance_to_the_nearest_like_added_atom_Å": {"O": 2.78}, "the_surface's_atoms": [{"atoms": "2 Ti, bonded to 1 O of the added atoms", "rise_Å": 0.43, "Bader_charge_e": [1.84, 2.1], "change_of_Löwdin_charge_e": 0.21, "back_bonds_an_atom": {"before": 5.0, "kept": 5.0}, "kept_back_bonds": {"to": "N", "length_Å": [2.092, 2.147], "ICOHP_eV": [-3.52, -3.11], "ICOBI": [0.578, 0.467]}}, {"atoms": "3 Ti, bonded to 2 O of the added atoms", "rise_Å": 1.15, "Bader_charge_e": [1.84, 2.17], "change_of_Löwdin_charge_e": 0.35, "back_bonds_an_atom": {"before": 5.0, "kept": 2.0, "broken": 3.0}, "kept_back_bonds": {"to": "N", "length_Å": [2.118, 1.936], "ICOHP_eV": [-3.39, -4.98], "ICOBI": [0.551, 0.816]}}, {"atoms": "1 lifted Ti, bonded to 4 O of the added atoms", "rise_Å": 1.97, "Bader_charge_e": [1.84, 2.25], "change_of_Löwdin_charge_e": 0.4, "back_bonds_an_atom": {"before": 5.0, "kept": 1.0, "broken": 4.0}, "kept_back_bonds": {"to": "N", "length_Å": [2.115, 1.908], "ICOHP_eV": [-3.41, -5.22], "ICOBI": [0.553, 0.976]}}], "broken_back_bonds_in_the_cell": 13}, "levels_eV": {"work_function_before_and_after": {"r²SCAN+rVV10": [2.8, 5.39], "RPBE": [2.63, 5.15], "rev-vdW-DF2": [3.19, 5.58]}, "its_change": {"r²SCAN+rVV10": 2.59, "RPBE": 2.52, "rev-vdW-DF2": 2.39}}, "other_structures": {"others_that_r²SCAN+rVV10_relaxed_to_within_0.01_to_0.2_eV_a_cell": 1}, "structure": {"about": "Relaxed in r²SCAN+rVV10, in Cartesian Å, and without its 32 deepest atoms.", "cell": [[8.449, 0.0, 0.0], [0.0, 8.449, 0.0], [0.0, 0.0, 26.0]], "added": ["O 2.17 2.05 10.41", "O 4.16 0.05 10.41", "O 4.13 3.89 10.34", "O 6.00 2.02 10.34", "O 6.31 6.41 10.31", "O 0.07 4.20 10.31"], "others": ["Ti 4.03 1.92 10.19", "Ti 7.39 5.28 9.39", "Ti 1.17 3.08 9.38", "Ti 5.20 7.50 9.38", "Ti 4.23 4.30 8.65", "Ti 6.41 2.11 8.65", "N 4.31 2.20 8.33", "N 4.11 6.29 8.31", "N 8.41 2.00 8.31", "N 0.06 6.40 8.30", "N 6.28 4.17 8.29", "N 6.41 0.08 8.26", "N 2.20 4.30 8.26", "Ti 2.09 6.38 8.19", "Ti 0.04 8.43 8.19", "N 1.96 8.29 8.18", "Ti 4.22 2.11 6.41", "Ti 6.34 4.23 6.34", "Ti 2.19 0.08 6.32", "Ti 2.11 4.15 6.30", "Ti 6.26 0.00 6.30", "Ti 4.30 6.35 6.27", "Ti 0.01 2.19 6.27", "N 2.11 6.33 6.24", "N 8.44 8.45 6.24", "N 4.23 4.22 6.23", "N 6.34 2.12 6.23", "Ti 8.36 6.25 6.23", "N 2.13 2.12 6.19", "N 4.23 0.02 6.19", "N 8.45 4.22 6.18", "N 6.33 6.33 6.18"]}, "notes_on_the_results": {"doubts": ["In r²SCAN+rVV10 the work function of the slab's held back has moved by -0.23 eV (9%), so the slab is thin for this layer."]}, "run_times": ["r²SCAN+rVV10 relaxation of the starting surface in our DFT code, with other functionals' single points (64 atoms): 906 s on 16 vCPUs (AMD EPYC).", "r²SCAN+rVV10 relaxations of a gas in our DFT code, with other functionals' single points, 7 runs (1 to 3 atoms): 29 to 800 s each on 8 vCPUs (AMD EPYC).", "relaxations with the treatment undone, on the learned potential PET-MAD-S (1.6): 26 s on 32 vCPUs (Intel Xeon 6975P-C).", "r²SCAN+rVV10 relaxations of the surfaces that products leave behind, in our DFT code, with other functionals' single points, 2 runs (63 to 68 atoms): 399 to 1,118 s each on 32 vCPUs (AMD EPYC).", "basin hopping on the learned potentials PET-MAD-XS and PET-MAD-S (1.6), 2 runs (70 atoms): 680 to 732 s each on 16 vCPUs (AMD EPYC, Intel Xeon).", "random changes to structures, with no calculation: 7 s on 4 vCPUs (AMD EPYC).", "relaxations with a learned potential, and not DFT, 3 runs (70 atoms): 1 to 25 s each on one shared H100.", "r²SCAN+rVV10 relaxations of a coverage's candidates in our DFT code, with other functionals' single points, 2 runs (70 atoms): 941 to 4,914 s each on 32 vCPUs (AMD EPYC, Intel Xeon)."]}